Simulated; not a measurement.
{"formula": "KYMgCl6", "space_group": "P-31c", "property": "orbital make-up of the electronic states", "method": {"name": "r²SCAN+rVV10, with Löwdin's projections of the states", "program": "our DFT code", "known_error": "In our tests on 61 crystals, our DFT code and VASP agreed within 0.05 eV on a centre and 1 point on a share nine times in ten, but another choice of orbitals often changes a share by 10 to 60% of itself, and typically moves a centre by 0.1 eV, or by 0.3 for an early metal's d and 0.7 for a metal's p."}, "notes": ["Our DFT code projects the states on free atoms' orbitals, made orthogonal by Löwdin's method, and our own script averages over energy, so counts and shares are approximate.", "A shell's centre is the mean energy of the middle 80% of its filled states, over all its element's atoms, and its marks are the means around their 10% and 90% points. Its count includes its share of the bonds, so a formally empty shell has one too.", "Energies are from the valence-band top, and states are counted down to −17 eV. A shell may have gaps between its marks, so its centre is a mean and needn't be a level. Weight in a distant band can pull a mark far out, and the centre too.", "The shares of the highest filled and the lowest empty state are means over any states that are degenerate with them. Those within 0.3 eV can differ, since a flatter band nearby can outweigh that state.", "The rest of the states lies in shells that aren't named, such as most elements' outer s, or in no orbital, as between the atoms. Most metals' empty p shells aren't projected on, so their neighbours' counts and shares take in part of that weight.", "The d shell of Y is wide enough to take in part of the neighbours' states, so its weight in the filled states can be too high.", "The remaining notes are on the crystal's structure and ground state.", "The gap of a halide in r²SCAN+rVV10 is typically 25 to 35% too narrow, by our tests."], "values": {"filled_shells": {"K 3p": {"electrons_per_atom": 6.0, "centre_eV": -10.71, "lower_mark_eV": -10.7, "upper_mark_eV": -10.7}, "Y 4d": {"electrons_per_atom": 1.6, "centre_eV": null, "lower_mark_eV": null, "upper_mark_eV": -0.7}, "Cl 3p": {"electrons_per_atom": 5.6, "centre_eV": -1.01, "lower_mark_eV": -2.2, "upper_mark_eV": -0.2}}, "shares_within_0.3_eV_of_the_valence_band_top_percent": {"Cl 3p": 98, "Y 4d": 1, "the rest": 1}, "shares_within_0.3_eV_of_the_conduction_band_bottom_percent": {"Y 4d": 81, "Cl 3p": 8, "the rest": 10}, "shares_of_the_highest_filled_state_percent": {"Cl 3p": 99}, "shares_of_the_lowest_empty_state_percent": {"Y 4d": 77, "Cl 3p": 4, "the rest": 19}}, "structure": {"cell": {"a": 6.694, "c": 13.178}, "sites": [["K", "2b", 0, 0, 0], ["Y", "2c", "1/3", "2/3", 0.25], ["Mg", "2d", "2/3", "1/3", 0.25], ["Cl", "12i", 0.0147, 0.3776, 0.6392]], "relaxed_in": "r²SCAN+rVV10", "starting_structure": "a calculated one from the Alexandria database"}, "ground_state": {"method": "r²SCAN+rVV10", "program": "our DFT code", "energy_above_hull_meV_per_atom": 19, "magnetic_order": "none"}, "notes_on_the_results": {"notes": ["Part of Y 4d lies far down, among the s bands, which pull its lower mark down to −13.2 eV, and can pull its centre too, which comes out at −3.16 eV, so neither is given as a value.", "The highest energy at which K 3p holds most of the states is −10.66 eV, and the next band begins 7.80 eV above that."]}, "run_times": {"this_property": ["Our DFT code, r²SCAN+rVV10 single point with density of states (18 atoms, 75 k-points, 500-point k-mesh for the density of states): 35 s on 16 vCPUs (Intel Xeon)."]}}